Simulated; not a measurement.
{"formula": "KAs4O6I", "space_group": "P6/mmm", "property": "large polarons", "method": {"name": "r²SCAN+rVV10, by Fröhlich's model and Feynman's solution of it, from the band masses, the Born charges and the vibrations at Γ, with the response to a field in r²SCAN", "program": "dft", "known_error": "In our tests on six simple semiconductors and halides, the electrons' coupling lay within 20% of the value that follows from measurements in five (listed by Devreese, arXiv:cond-mat/0004497) and was half of it in CuCl (whose measured phonon we took from memory), and holes, edges of d or f bands and compounds of Pb, Bi or Po weren't tested."}, "notes": ["Spin–orbit coupling is left out. Where an edge is made of the levels of As or I, other than s levels, it can change that carrier's mass severalfold, and the other values change with the mass.", "Masses are in electron masses, at the polar phonons' energy from each band edge, and α is the Fröhlich coupling. The model leaves out short-range forces, which can trap a carrier whatever its α.", "The remaining notes are on the crystal's structure and ground state.", "The gap in r²SCAN+rVV10 is typically 20 to 30% too narrow, by our tests."], "structure": {"cell": {"a": 5.276, "c": 9.009}, "sites": [["K", "1a", 0, 0, 0], ["As", "4h", "1/3", "2/3", 0.2837], ["O", "6i", 0.5, 0, 0.1755], ["I", "1b", 0, 0, 0.5]], "relaxed_in": "r²SCAN+rVV10", "starting_structure": "a measured one from the Crystallography Open Database"}, "values": {"electron_frohlich_coupling": 2.45, "electron_polaron_binding_meV": 92, "electron_polaron_mass_m_e": 0.96, "hole_frohlich_coupling": 3.15, "hole_polaron_binding_meV": 117, "hole_polaron_mass_m_e": 1.8, "mean_longitudinal_polar_phonon_meV": 37}, "ground_state": {"method": "r²SCAN+rVV10", "program": "dft", "energy_above_hull_meV_per_atom": 0, "magnetic_order": "none"}, "notes_on_the_results": {"notes": ["ε∞ is 4.10 and ε₀ is 10.1, and 1/ε∞ − 1/ε₀, as a mean over directions, is 0.146. The longitudinal polar modes that screen most lie between 11 and 87 meV. One mean stands for them only roughly.", "Electrons, at Γ: the conductivity mass is 0.59, and α uses ⟨√m⟩² = 0.60, over 3 bands. Summed over the polar modes, α is 2.45, and with a mean phonon of 36 meV the length √(ħ/2mω) is 13.2 Å. The polaron is bound by 92.4 meV, and its mass is 0.96. The bands' mixing, which is left out, would make the polaron heavier. By direction and band, the masses run from about 0.31 to 1.1 or more, so one mass stands for them only roughly.", "Holes, at L: the conductivity mass is 0.86, and α uses ⟨√m⟩² = 0.95. Summed over the polar modes, α is 3.15, and with a mean phonon of 36 meV the length √(ħ/2mω) is 10.6 Å. The polaron is bound by 117 meV, and its mass is 1.8. By direction and band, the masses run from about 0.56 to 2.5 or more, so one mass stands for them only roughly."]}, "run_times": {"this_property": ["r²SCAN+rVV10 finite-difference Γ-point phonons with their ground state (12 atoms, 75 k-points): 28 s on 16 vCPUs (AMD EPYC).", "r²SCAN DFPT permittivity and Born charges with their ground state (12 atoms, 75 k-points, further k-points of its own for the field's response): 17 s on 16 vCPUs (AMD EPYC).", "r²SCAN+rVV10 single point with band energies, 2 runs (12 atoms, 75 k-points): 12 s (bands at 42 k-points) and 14 s (bands at 49 k-points) on 4 vCPUs (AMD EPYC).", "Together these used 14 vCPU-minutes."]}}